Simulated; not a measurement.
{"material": "amorphous SiO₂/largely crystalline HfO₂ with an oxide layer of 75% Be and 25% Ta", "family": "dipole layers between amorphous silica and largely crystalline hafnia", "design": {"dopant": "Be", "codopant": "Ta", "share": 25}, "added_cations_1e14_per_cm2": {"Be": 5.44, "Ta": 1.81}, "method": "Learned potentials made this structure. NEP89 quenched the two films, and PET-MAD relaxed them, and then, with every mass set to 25 u, melted the middle of the stack at 5000 K, held it at 3200 K for 4.5 ps, cooled it to 1400 K in 9 ps and then to 100 K, and relaxed it. r²SCAN at 500 eV (PAW, Γ point, dipole correction) then relaxed it for up to 12 steps, towards 0.12 eV/Å. Atoms tagged 0 stayed where the potentials put them, and those tagged 2 moved as one body. The undoped stacks' and crystalline oxides' values were calculated beforehand in the DFT code, with the same PAW files. A threshold shift is the vacuum step of a blank, which is the same stack with a layer of HfO₂, less this stack's.", "check_against_measurements": "This method missed its check: for six elements, differences between mean shifts were 0.32 V off, where 0.25 was allowed and predicting no change gives 0.44. That supports a large change's direction, and not its size. The other quantities are unchecked. No measured shift was compared for Be.", "limits": "There is no silicon channel, gate metal or fixed charge, and the layer was put at the interface by hand. The potentials have no explicit long-range electrostatics. PET-MAD's energies favour large dipoles more than r²SCAN's do, so it probably exaggerates differences between layers. The slab's free faces can set its gap. The melt's height is fixed by an assumed volume for each oxide, which the added thickness mostly repeats.", "note": "This is one small glass. Its step scatters from glass to glass by 0.6 to 1.2 V, depending on the layer, so only the mean of many is a prediction. A state's shares are as the DFT code divides it among the atoms, and another division would give other shares.", "zero_of_the_shifts": "The blank only adds HfO₂ to HfO₂, which should shift nothing, yet its vacuum step lies 0.26 ± 0.05 V from that of the stack with no layer, for an unknown cause. So the zero of these shifts is unsure by about that much, and those from the blank were mostly more negative than the measured ones.", "threshold_shift_of_all_cells_V": {"mean": 0.172, "standard_error": 0.075, "cells": 128, "mean_from_the_stack_with_no_layer": 0.437}, "r2SCAN": {"vacuum_step_hafnia_less_silica_eV": -1.791, "slab_gap_eV": 4.128, "highest_filled_state_shares": {"O": 0.94, "Si": 0.02, "Hf": 0.0, "Be": 0.03, "Ta": 0.0}, "lowest_empty_state_shares": {"O": 0.41, "Si": 0.0, "Hf": 0.58, "Be": 0.0, "Ta": 0.01}, "threshold_shift_V": 0.421, "largest_force_left_eV_per_angstrom": 0.1, "dopants": {"Be": {"effective_coordination_number": 3.24, "oxygen_bond_angstrom": 1.584, "share_of_its_oxygens_on_Si": 0.57, "share_of_its_oxygens_on_Hf": 0.29}, "Ta": {"effective_coordination_number": 4.45, "oxygen_bond_angstrom": 1.896, "share_of_its_oxygens_on_Si": 0.5, "share_of_its_oxygens_on_Hf": 0.12}}, "Si_O_Si_bridges": 40, "oxygens_on_one_Si": 17, "O_O_bonds": 0}, "structure_from_the_learned_potentials": {"cell_angstrom": [10.5, 10.5, 28.0], "elements": "O O Si O O O O Si Si O O Si O O O Si O O Si Si Si O O Si O O O Si O O Si Si O O O O O Si Si O O O Si Si O O Si O O Si O O O O O O O O O Si O Si Si O O O O Si Si O O Si Hf O O O Hf Hf O O O Hf O Hf O Hf Hf O O Hf Hf O O O O Hf O O O O Hf Hf O Hf Hf O O O O O O O O O Hf Hf Hf Hf O O O O O Hf O O Hf O O O O Hf O O O Hf Hf O O O Hf O O O O Be O Ta O O Be O Be O Be O O Be O Be Ta O O", "tags": "1000101110101100011011011111001100111011010100010001010111100101000010001122121211112122222221222112121221121122111212221221111111121222112212211111111111111111111", "positions_angstrom": [[2.295, 1.192, 13.199], [0.514, 7.755, 7.972], [7.578, 5.099, 6.01], [5.448, 2.96, 7.364], [2.169, 4.156, 11.745], [6.96, 9.418, 5.793], [0.099, 8.219, 11.126], [9.473, 1.906, 13.256], [3.005, 0.319, 9.562], [1.35, 4.02, 5.426], [4.201, 9.656, 13.064], [0.034, 3.964, 6.41], [1.756, 0.877, 10.487], [5.563, 1.316, 11.993], [3.249, 5.728, 5.656], [6.077, 6.374, 8.264], [7.47, 6.648, 5.436], [9.547, 6.561, 9.398], [2.876, 10.259, 13.865], [3.808, 7.034, 6.42], [5.541, 4.619, 10.566], [8.486, 9.132, 9.6], [5.039, 7.69, 5.592], [9.8, 0.337, 15.755], [5.93, 7.252, 13.197], [7.635, 1.072, 10.418], [3.34, 3.665, 14.014], [7.214, 8.118, 12.654], [6.71, 7.757, 7.697], [0.316, 5.029, 7.602], [8.022, 0.143, 9.178], [5.092, 10.241, 11.85], [4.504, 6.445, 7.794], [2.979, 3.756, 7.497], [10.17, 9.281, 15.945], [4.166, 10.141, 10.503], [7.996, 2.25, 12.7], [4.164, 3.02, 8.321], [9.198, 7.817, 10.367], [1.712, 9.526, 12.607], [4.05, 3.232, 5.173], [1.414, 5.71, 9.853], [5.555, 2.891, 5.758], [1.124, 7.98, 12.395], [9.461, 0.794, 8.604], [3.743, 1.508, 8.73], [9.966, 0.881, 7.075], [6.671, 3.522, 10.908], [0.534, 10.145, 6.762], [2.902, 4.169, 5.906], [2.411, 9.718, 8.502], [6.087, 5.97, 9.828], [6.595, 4.036, 5.246], [8.068, 8.266, 14.026], [0.008, 2.388, 6.798], [5.009, 9.083, 15.568], [8.105, 7.405, 11.513], [6.492, 9.405, 11.93], [0.314, 3.288, 10.108], [0.559, 6.25, 8.613], [9.084, 4.483, 5.845], [6.947, 2.041, 11.5], [1.488, 8.949, 7.416], [4.45, 3.895, 9.634], [8.576, 0.774, 6.265], [6.12, 1.372, 5.583], [6.996, 5.216, 7.546], [7.029, 0.372, 6.519], [0.811, 4.568, 10.931], [2.605, 8.134, 6.53], [6.599, 0.377, 8.144], [6.583, 7.89, 6.073], [1.831, 2.126, 17.437], [5.501, 9.047, 18.632], [6.572, 5.537, 22.818], [1.653, 0.289, 21.012], [4.45, 3.799, 18.704], [2.764, 9.036, 21.294], [8.482, 3.78, 16.956], [9.43, 3.787, 20.814], [3.037, 3.82, 17.208], [1.828, 5.552, 17.515], [10.45, 1.401, 12.037], [9.707, 3.809, 18.666], [4.13, 2.039, 22.783], [1.849, 8.942, 16.967], [0.177, 0.286, 22.4], [4.183, 0.29, 20.818], [9.378, 2.038, 22.774], [2.767, 2.039, 21.303], [8.014, 5.536, 21.291], [9.377, 5.542, 22.77], [6.573, 9.032, 22.819], [0.311, 2.005, 18.756], [1.321, 2.037, 22.827], [5.428, 0.283, 22.403], [4.18, 3.786, 20.819], [0.37, 9.214, 18.476], [2.836, 0.291, 17.371], [6.899, 3.784, 21.012], [4.398, 7.463, 18.767], [5.427, 7.284, 22.397], [3.023, 5.508, 19.165], [5.428, 3.785, 22.404], [8.016, 2.036, 21.296], [5.934, 3.719, 17.186], [0.327, 5.559, 18.895], [1.65, 3.787, 21.013], [3.049, 2.129, 19.157], [8.485, 6.995, 17.042], [9.427, 7.286, 20.807], [6.9, 0.285, 21.009], [8.285, 5.433, 19.126], [5.555, 5.71, 18.696], [6.955, 2.04, 17.536], [0.175, 3.787, 22.402], [9.523, 7.461, 15.142], [2.764, 5.538, 21.297], [1.32, 5.539, 22.821], [9.432, 0.29, 20.812], [3.127, 7.276, 17.157], [4.178, 7.284, 20.813], [6.572, 2.033, 22.823], [4.416, 0.237, 18.69], [5.585, 2.015, 19.04], [8.276, 2.057, 19.136], [9.549, 0.2, 18.776], [8.652, 0.702, 16.922], [0.507, 3.94, 16.886], [2.278, 6.834, 12.249], [2.992, 8.994, 19.168], [0.175, 7.286, 22.394], [8.433, 9.044, 19.172], [1.647, 7.287, 21.002], [4.13, 9.034, 22.769], [8.014, 9.035, 21.289], [7.103, 5.444, 17.404], [0.606, 7.134, 16.9], [6.898, 7.286, 21.002], [1.322, 9.033, 22.819], [9.681, 7.386, 18.602], [9.379, 9.037, 22.764], [4.128, 5.539, 22.774], [9.942, 3.195, 14.159], [9.598, 5.415, 14.9], [9.774, 4.048, 15.722], [5.599, 0.736, 16.905], [5.032, 7.402, 14.835], [3.524, 6.358, 14.5], [0.63, 1.15, 16.148], [9.944, 4.684, 13.525], [4.835, 5.085, 11.946], [1.378, 0.541, 12.078], [3.87, 0.925, 14.832], [3.25, 2.145, 14.016], [9.264, 0.67, 14.287], [2.332, 9.334, 15.091], [4.838, 0.12, 15.718], [10.302, 5.04, 12.108], [0.517, 1.911, 10.606], [3.236, 5.179, 12.901], [0.31, 7.588, 13.72], [6.031, 6.401, 16.004]]}, "structure_after_r2SCAN": {"cell_angstrom": [10.5, 10.5, 28.0], "elements": "O O Si O O O O Si Si O O Si O O O Si O O Si Si Si O O Si O O O Si O O Si Si O O O O O Si Si O O O Si Si O O Si O O Si O O O O O O O O O Si O Si Si O O O O Si Si O O Si Hf O O O Hf Hf O O O Hf O Hf O Hf Hf O O Hf Hf O O O O Hf O O O O Hf Hf O Hf Hf O O O O O O O O O Hf Hf Hf Hf O O O O O Hf O O Hf O O O O Hf O O O Hf Hf O O O Hf O O O O Be O Ta O O Be O Be O Be O O Be O Be Ta O O", "tags": "1000101110101100011011011111001100111011010100010001010111100101000010001122121211112122222221222112121221121122111212221221111111121222112212211111111111111111111", "positions_angstrom": [[2.34, 1.32, 13.078], [0.514, 7.755, 7.972], [7.578, 5.099, 6.01], [5.448, 2.96, 7.364], [2.222, 4.277, 11.736], [6.96, 9.418, 5.793], [0.114, 8.262, 11.084], [9.555, 2.037, 13.149], [3.007, 0.323, 9.531], [1.35, 4.02, 5.426], [4.24, 9.736, 13.002], [0.034, 3.964, 6.41], [1.766, 0.931, 10.413], [5.609, 1.33, 11.942], [3.249, 5.728, 5.656], [6.077, 6.374, 8.264], [7.47, 6.648, 5.436], [9.559, 6.544, 9.41], [2.941, 10.402, 13.757], [3.808, 7.034, 6.42], [5.573, 4.629, 10.544], [8.487, 9.119, 9.591], [5.039, 7.69, 5.592], [10.006, 0.448, 15.622], [5.964, 7.347, 13.363], [7.684, 1.071, 10.414], [3.383, 3.789, 13.965], [7.2, 8.144, 12.616], [6.71, 7.757, 7.697], [0.316, 5.029, 7.602], [8.03, 0.131, 9.169], [5.121, 10.266, 11.767], [4.504, 6.445, 7.794], [2.979, 3.756, 7.497], [10.18, 9.384, 15.881], [4.174, 10.145, 10.452], [8.027, 2.297, 12.682], [4.164, 3.02, 8.321], [9.203, 7.811, 10.365], [1.754, 9.65, 12.505], [4.05, 3.232, 5.173], [1.499, 5.79, 9.811], [5.555, 2.891, 5.758], [1.221, 8.09, 12.294], [9.461, 0.794, 8.604], [3.743, 1.508, 8.73], [9.966, 0.881, 7.075], [6.714, 3.534, 10.86], [0.534, 10.145, 6.762], [2.902, 4.169, 5.906], [2.411, 9.718, 8.502], [6.11, 5.982, 9.823], [6.595, 4.036, 5.246], [8.167, 8.439, 13.883], [0.008, 2.388, 6.798], [5.11, 9.337, 15.484], [8.097, 7.382, 11.501], [6.471, 9.367, 11.808], [0.412, 3.39, 10.034], [0.559, 6.25, 8.613], [9.084, 4.483, 5.845], [6.991, 2.064, 11.465], [1.488, 8.949, 7.416], [4.465, 3.895, 9.638], [8.576, 0.774, 6.265], [6.12, 1.372, 5.583], [6.996, 5.216, 7.546], [7.029, 0.372, 6.519], [0.887, 4.659, 10.882], [2.605, 8.134, 6.53], [6.599, 0.377, 8.144], [6.583, 7.89, 6.073], [2.183, 2.288, 17.209], [5.909, 9.258, 18.467], [6.964, 5.74, 22.584], [2.045, 0.492, 20.778], [4.789, 3.992, 18.48], [3.156, 9.239, 21.06], [8.789, 3.952, 16.778], [9.822, 3.99, 20.579], [3.368, 3.988, 16.995], [2.168, 5.724, 17.258], [10.492, 1.531, 11.917], [10.072, 3.988, 18.453], [4.521, 2.242, 22.548], [2.254, 9.12, 16.929], [0.569, 0.488, 22.165], [4.575, 0.492, 20.584], [9.77, 2.241, 22.539], [3.159, 2.241, 21.068], [8.406, 5.739, 21.056], [9.768, 5.744, 22.535], [6.965, 9.235, 22.584], [0.697, 2.219, 18.562], [1.712, 2.24, 22.592], [5.82, 0.486, 22.169], [4.572, 3.989, 20.584], [0.767, 9.439, 18.344], [3.223, 0.492, 17.179], [7.291, 3.987, 20.777], [4.867, 7.622, 18.52], [5.819, 7.486, 22.162], [3.399, 5.736, 18.893], [5.82, 3.988, 22.17], [8.407, 2.238, 21.061], [6.246, 3.946, 16.972], [0.706, 5.714, 18.672], [2.042, 3.99, 20.778], [3.419, 2.321, 18.923], [8.804, 7.149, 16.892], [9.819, 7.488, 20.572], [7.292, 0.488, 20.774], [8.659, 5.613, 18.923], [5.961, 5.837, 18.654], [7.286, 2.261, 17.32], [0.567, 3.989, 22.167], [9.607, 7.652, 14.966], [3.156, 5.741, 21.062], [1.711, 5.742, 22.586], [9.823, 0.493, 20.577], [3.595, 7.481, 16.87], [4.57, 7.487, 20.578], [6.964, 2.236, 22.588], [4.823, 0.44, 18.469], [5.966, 2.213, 18.844], [8.645, 2.269, 18.926], [9.919, 0.418, 18.543], [8.892, 0.936, 16.757], [0.818, 4.12, 16.631], [2.416, 6.985, 12.148], [3.392, 9.131, 18.896], [0.567, 7.489, 22.159], [8.824, 9.251, 18.942], [2.038, 7.49, 20.767], [4.522, 9.237, 22.534], [8.406, 9.238, 21.054], [7.428, 5.634, 17.271], [1.005, 7.37, 16.804], [7.29, 7.489, 20.767], [1.713, 9.236, 22.584], [10.06, 7.593, 18.388], [9.771, 9.24, 22.529], [4.52, 5.742, 22.539], [10.024, 3.338, 14.03], [9.689, 5.577, 14.767], [9.97, 4.22, 15.572], [5.882, 1.005, 16.651], [4.99, 7.583, 14.98], [3.558, 6.416, 14.505], [0.872, 1.174, 16.09], [9.99, 4.832, 13.409], [4.924, 5.138, 11.939], [1.402, 0.644, 11.985], [3.95, 1.109, 14.682], [3.308, 2.285, 13.862], [9.503, 0.774, 14.154], [2.432, 9.482, 14.994], [4.979, 0.381, 15.56], [10.339, 5.176, 11.998], [0.57, 2.005, 10.508], [3.312, 5.314, 12.862], [0.486, 7.696, 13.655], [6.144, 6.788, 16.193]]}, "run_times": ["melt and quench of 2 cells with the learned potential PET-MAD, 64 runs (163 atoms): 3,108 to 7,064 s each on 4 vCPUs (AMD EPYC).", "r²SCAN relaxation, 128 runs (163 atoms): 104 to 1,560 s each on 16 vCPUs (AMD EPYC, Intel Xeon).", "HSE06 single point, 4 runs (163 atoms): 369 to 661 s each on 16 vCPUs (AMD EPYC, Intel Xeon)."]}